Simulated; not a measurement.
{"material": "amorphous Mg₂Nb₂O₇ on GaN", "family": "amorphous insulators on GaN and silicon carbide", "design": {"channel": "GaN", "host": "Mg", "guest": "Nb", "share": 0.5, "nitrogen": 0}, "what": "one cell of amorphous Mg₂Nb₂O₇", "formula": "Mg20Nb20O70", "method": "Quenched from the melt with the learned potential PET-MAD, which also gave the vibrations, and relaxed with its cell in r²SCAN (our DFT code). The gap with vibrations is from one snapshot, so its difference from the gap at rest is noisy. A gap is at Γ. It passes over one filled level for every 20 anions, and up to as many empty ones that are spread over fewer than ten atoms. The number of empty levels that are passed over is 1 in r²SCAN, 1 in HSE06, and in dielectric-dependent PBE0 1 at rest and 3 in the snapshot. So those four gaps may not all end on the same level. With 1 empty level passed over in each, and the same filled ones, the gaps would be 3.76, 4.84, 5.84 and 5.66 eV. Our DFT code is version 0.2.0, and VASP is version 6.6.1, in our patched build r10. PET-MAD gives forces in two ways, as the gradient of its energy and by a quicker direct prediction, which needn't agree with it. This cell was quenched with the gradient, and the glasses in the method's own check against measurements with the direct forces. The optical permittivity is from r²SCAN in VASP.", "check_against_measurements": {"summary": "Barriers for holes were compared with 18 photoemission values from three groups, mostly of simple oxides on GaN. A change of insulator within one group's values was 0.63 eV off, against 1.03 eV for predicting no change, but among the metal oxides alone it was hardly better than predicting no change. Barriers for electrons failed the same check (1.6 eV off, no better than no change), and oxynitrides, the interface's own dipole and the other properties are unchecked.", "properties": {"barrier for holes": {"bar": "missed, with an error in a change of 0.63 eV, where 0.5 was allowed and predicting no change gives 1.03", "least_change_taken_as_resolved": "0.65 eV"}}, "failed": {"barrier for electrons": "an error in a change of 1.63 eV, against a bar of 0.50 and 1.60 for predicting no change"}}, "known_limit": "Against 12 measured cases on GaN and SiC, ten of this method's conduction edges were within about 0.8 eV, as often high as low. MgO's was about 3 eV too low, and that of an oxide of Al and Ti 1.5 eV too high. So a change in the barrier for electrons between insulators was no better than predicting none.", "caveats": ["By our own rule, a cell is partly crystallised if its cations' strongest Bragg peak is over half a perfect crystal's. Glassy ones have 0.15 to 0.4 of it, and some lie between.", "The hybrid's gaps of these glasses can miss those of real films by about 2 eV either way. Silica's is 9.9 eV against a measured 8.9 (Afanas'ev and Stesmans, 2000), and MgO's barriers on GaN are 2.3 eV for holes and 0.1 for electrons, against a measured 1.2 and 2.8 (Supardan and colleagues, 2019)."], "quench_ps": 15.3, "partly_crystallised": false, "density_g_cm3": 3.947, "optical_permittivity_zz": 3.642, "gap_ev": {"r2scan": 3.756, "hse06": 4.844, "dielectric_dependent_pbe0": 5.842, "dielectric_dependent_pbe0_with_vibrations": 5.75}, "cations": {"Mg": {"anions_around": 4.75, "median_bond_angstrom": 2.038}, "Nb": {"anions_around": 5.65, "median_bond_angstrom": 1.95}}, "largest_force_left_ev_angstrom": 0.025, "structure_from_learned_potential": {"lattice_angstrom": [[11.338, 0.0, 0.0], [0.0, 11.338, 0.0], [0.0, 0.0, 11.338]], "sites_fractional": [["O", 0.5042, 0.7998, 0.3252], ["Mg", 0.7444, 0.4704, 0.5147], ["O", 0.5614, 0.2417, 0.6796], ["O", 0.8889, 0.0933, 0.3073], ["Mg", 0.2089, 0.0422, 0.1606], ["O", 0.1227, 0.6482, 0.0825], ["Mg", 0.4061, 0.0603, 0.9263], ["O", 0.8964, 0.9082, 0.519], ["O", 0.1203, 0.507, 0.6052], ["Nb", 0.3449, 0.2719, 0.3462], ["O", 0.8683, 0.7134, 0.0283], ["Nb", 0.4794, 0.3687, 0.6385], ["O", 0.5426, 0.999, 0.7177], ["Nb", 0.5825, 0.5742, 0.8252], ["O", 0.2474, 0.0209, 0.9951], ["O", 0.3638, 0.4781, 0.0184], ["O", 0.7194, 0.1932, 0.4329], ["Nb", 0.8413, 0.4391, 0.8462], ["Mg", 0.1336, 0.4213, 0.2446], ["O", 0.4852, 0.2168, 0.2753], ["O", 0.8109, 0.1079, 0.6909], ["Mg", 0.5001, 0.535, 0.115], ["Mg", 0.9349, 0.6254, 0.361], ["O", 0.8211, 0.2773, 0.1826], ["Nb", 0.8715, 0.269, 0.3558], ["O", 0.2435, 0.1465, 0.296], ["O", 0.2748, 0.115, 0.5656], ["O", 0.7241, 0.6688, 0.8015], ["Mg", 0.2746, 0.6272, 0.0054], ["Nb", 0.1523, 0.9818, 0.865], ["O", 0.1366, 0.9476, 0.449], ["O", 0.8255, 0.9733, 0.0741], ["Nb", 0.4472, 0.8316, 0.1768], ["O", 0.9917, 0.5348, 0.8807], ["O", 0.336, 0.6269, 0.5739], ["Nb", 0.9489, 0.0346, 0.168], ["O", 0.8491, 0.5088, 0.6903], ["Nb", 0.3484, 0.3619, 0.9035], ["O", 0.6944, 0.786, 0.6081], ["Nb", 0.8164, 0.6814, 0.6578], ["O", 0.0882, 0.5174, 0.3883], ["Mg", 0.1669, 0.8364, 0.3147], ["Nb", 0.3101, 0.7171, 0.7256], ["O", 0.4571, 0.463, 0.8009], ["O", 0.6404, 0.822, 0.1277], ["O", 0.3037, 0.3943, 0.253], ["O", 0.5972, 0.4879, 0.6131], ["Nb", 0.609, 0.0927, 0.3604], ["Nb", 0.1755, 0.6302, 0.4887], ["O", 0.0168, 0.3184, 0.3133], ["O", 0.0866, 0.979, 0.6885], ["O", 0.3256, 0.0651, 0.7737], ["O", 0.0248, 0.911, 0.9272], ["Mg", 0.1471, 0.1209, 0.4446], ["O", 0.3296, 0.3231, 0.7262], ["O", 0.6189, 0.1193, 0.9472], ["O", 0.8193, 0.473, 0.0156], ["O", 0.0726, 0.3044, 0.6759], ["O", 0.0471, 0.1433, 0.0995], ["O", 0.1856, 0.3579, 0.9012], ["O", 0.4849, 0.0709, 0.472], ["O", 0.6265, 0.0709, 0.1869], ["O", 0.9813, 0.1834, 0.4926], ["Mg", 0.2152, 0.1949, 0.7106], ["O", 0.6786, 0.4267, 0.8378], ["O", 0.5737, 0.6055, 0.9756], ["Mg", 0.4115, 0.749, 0.4602], ["Nb", 0.7477, 0.4253, 0.1707], ["Mg", 0.7615, 0.8166, 0.4465], ["O", 0.1568, 0.7436, 0.6257], ["O", 0.4106, 0.2308, 0.9817], ["O", 0.4809, 0.7129, 0.7658], ["O", 0.7506, 0.4129, 0.34], ["O", 0.0535, 0.4152, 0.0889], ["O", 0.8201, 0.6334, 0.4928], ["Mg", 0.5462, 0.216, 0.1047], ["Nb", 0.0493, 0.8766, 0.5675], ["Mg", 0.1278, 0.4703, 0.7741], ["Nb", 0.6569, 0.979, 0.0255], ["O", 0.3988, 0.6894, 0.1157], ["O", 0.9093, 0.2943, 0.8624], ["O", 0.2509, 0.6005, 0.8259], ["O", 0.3756, 0.8618, 0.5908], ["O", 0.4262, 0.341, 0.4842], ["O", 0.658, 0.5878, 0.1964], ["O", 0.6878, 0.963, 0.4056], ["O", 0.8909, 0.381, 0.4963], ["O", 0.2559, 0.8414, 0.8182], ["Mg", 0.0544, 0.2651, 0.9738], ["Mg", 0.6599, 0.1224, 0.7624], ["Mg", 0.8761, 0.8301, 0.8939], ["Nb", 0.0589, 0.3649, 0.5196], ["O", 0.3069, 0.9042, 0.2168], ["O", 0.931, 0.7744, 0.7213], ["O", 0.1964, 0.3026, 0.4575], ["O", 0.8302, 0.7685, 0.2929], ["O", 0.2692, 0.7044, 0.3716], ["O", 0.8918, 0.5621, 0.202], ["Mg", 0.833, 0.0719, 0.5258], ["Mg", 0.609, 0.8425, 0.7479], ["O", 0.5988, 0.3815, 0.1176], ["O", 0.0499, 0.7366, 0.4339], ["Mg", 0.9577, 0.177, 0.7335], ["Nb", 0.9903, 0.562, 0.0519], ["Nb", 0.4031, 0.021, 0.6197], ["Nb", 0.7616, 0.713, 0.1583], ["O", 0.7069, 0.8968, 0.889], ["O", 0.0954, 0.141, 0.8425], ["O", 0.0662, 0.9305, 0.2072], ["O", 0.4848, 0.9433, 0.0361]]}, "structure_after_r2scan": {"lattice_angstrom": [[11.343, 0.113, 0.034], [0.113, 11.664, -0.026], [0.034, -0.026, 11.016]], "sites_fractional": [["O", 0.5149, 0.7971, 0.33], ["Mg", 0.7552, 0.4734, 0.5244], ["O", 0.5805, 0.2479, 0.6745], ["O", 0.8936, 0.0954, 0.2903], ["Mg", 0.2202, 0.0366, 0.1651], ["O", 0.1222, 0.6382, 0.0948], ["Mg", 0.4094, 0.0626, 0.9232], ["O", 0.893, 0.8964, 0.5195], ["O", 0.1304, 0.512, 0.6052], ["Nb", 0.3429, 0.2657, 0.3475], ["O", 0.871, 0.7117, 0.0259], ["Nb", 0.4883, 0.3669, 0.6385], ["O", 0.5335, 0.005, 0.7212], ["Nb", 0.5757, 0.5751, 0.8151], ["O", 0.2502, 0.0307, 0.9945], ["O", 0.364, 0.4746, 0.0243], ["O", 0.7174, 0.1958, 0.427], ["Nb", 0.8358, 0.4434, 0.8441], ["Mg", 0.1309, 0.419, 0.241], ["O", 0.4853, 0.2136, 0.2732], ["O", 0.8111, 0.1029, 0.6905], ["Mg", 0.5038, 0.5305, 0.1178], ["Mg", 0.9365, 0.6342, 0.3594], ["O", 0.8263, 0.2813, 0.1828], ["Nb", 0.8755, 0.2604, 0.3625], ["O", 0.2432, 0.1447, 0.2964], ["O", 0.2659, 0.1124, 0.5628], ["O", 0.7221, 0.6582, 0.8046], ["Mg", 0.276, 0.622, 0.0158], ["Nb", 0.1496, 0.9928, 0.8659], ["O", 0.1345, 0.9456, 0.4464], ["O", 0.8228, 0.9643, 0.0687], ["Nb", 0.454, 0.8256, 0.1773], ["O", 0.9908, 0.5349, 0.8785], ["O", 0.3367, 0.6315, 0.5764], ["Nb", 0.9556, 0.0303, 0.1501], ["O", 0.8499, 0.5156, 0.6864], ["Nb", 0.3517, 0.3596, 0.9061], ["O", 0.6877, 0.7845, 0.6108], ["Nb", 0.8153, 0.6869, 0.6624], ["O", 0.0904, 0.5209, 0.3865], ["Mg", 0.1706, 0.8348, 0.3097], ["Nb", 0.3044, 0.7224, 0.7325], ["O", 0.451, 0.4646, 0.7983], ["O", 0.6394, 0.8174, 0.123], ["O", 0.299, 0.3844, 0.2535], ["O", 0.5961, 0.4924, 0.6143], ["Nb", 0.6084, 0.0952, 0.3615], ["Nb", 0.1805, 0.6334, 0.4862], ["O", 0.0173, 0.3239, 0.3238], ["O", 0.0849, 0.9678, 0.6917], ["O", 0.3174, 0.065, 0.7732], ["O", 0.0236, 0.9298, 0.9427], ["Mg", 0.1383, 0.1172, 0.4419], ["O", 0.3457, 0.3091, 0.7287], ["O", 0.6186, 0.1149, 0.947], ["O", 0.8173, 0.4777, 0.0169], ["O", 0.0761, 0.3152, 0.6745], ["O", 0.0398, 0.1462, 0.0866], ["O", 0.1891, 0.3565, 0.8976], ["O", 0.48, 0.0737, 0.4718], ["O", 0.6284, 0.0665, 0.188], ["O", 0.9702, 0.165, 0.4917], ["Mg", 0.2156, 0.2032, 0.7092], ["O", 0.6756, 0.4284, 0.8331], ["O", 0.5662, 0.5993, 0.9713], ["Mg", 0.4148, 0.747, 0.463], ["Nb", 0.7515, 0.4244, 0.178], ["Mg", 0.7508, 0.8184, 0.4449], ["O", 0.1551, 0.7432, 0.6263], ["O", 0.415, 0.2308, 0.9828], ["O", 0.4763, 0.7167, 0.7668], ["O", 0.759, 0.4133, 0.3503], ["O", 0.0489, 0.4137, 0.085], ["O", 0.8236, 0.6354, 0.4945], ["Mg", 0.5542, 0.2176, 0.1019], ["Nb", 0.0483, 0.8733, 0.5651], ["Mg", 0.1282, 0.4767, 0.7785], ["Nb", 0.6552, 0.9748, 0.0238], ["O", 0.4017, 0.6876, 0.1198], ["O", 0.9049, 0.3009, 0.8535], ["O", 0.2472, 0.6079, 0.8331], ["O", 0.3724, 0.8636, 0.5904], ["O", 0.4264, 0.3389, 0.4842], ["O", 0.6577, 0.5867, 0.1983], ["O", 0.6927, 0.9725, 0.4185], ["O", 0.8937, 0.3654, 0.5138], ["O", 0.2516, 0.8464, 0.8235], ["Mg", 0.0497, 0.2693, 0.965], ["Mg", 0.6592, 0.1197, 0.7608], ["Mg", 0.8797, 0.8435, 0.9032], ["Nb", 0.0634, 0.3792, 0.517], ["O", 0.3156, 0.9022, 0.2213], ["O", 0.9278, 0.7758, 0.7313], ["O", 0.1938, 0.298, 0.4616], ["O", 0.8254, 0.7676, 0.2911], ["O", 0.275, 0.703, 0.3668], ["O", 0.8895, 0.5626, 0.2052], ["Mg", 0.8272, 0.0568, 0.5235], ["Mg", 0.5964, 0.8482, 0.7467], ["O", 0.6027, 0.3802, 0.1251], ["O", 0.0551, 0.7374, 0.4273], ["Mg", 0.9511, 0.1894, 0.7135], ["Nb", 0.9891, 0.5608, 0.0521], ["Nb", 0.3939, 0.0198, 0.6171], ["Nb", 0.7591, 0.7071, 0.1557], ["O", 0.7033, 0.894, 0.8824], ["O", 0.0905, 0.1449, 0.8303], ["O", 0.0771, 0.9359, 0.2018], ["O", 0.484, 0.9406, 0.0352]]}, "run_times": ["r²SCAN and HSE06 on the channel's crystal in our DFT code (4 atoms): 11 s on 16 vCPUs (Intel Xeon).", "melt and quench of the insulator on the channel with PET-MAD, 10 runs (287 atoms): 657 to 1,606 s each on 16 vCPUs (AMD EPYC, Intel Xeon).", "r²SCAN relaxation of the stack in our DFT code, 10 runs (377 atoms): 458 to 777 s each on 16 vCPUs (AMD EPYC, Intel Xeon).", "melt, quench and vibrations of the glass with PET-MAD, on its energy's gradient, 6 runs (110 atoms): 4,148 to 4,518 s each on 4 vCPUs (AMD EPYC).", "r²SCAN relaxation of the glass in our DFT code, 6 runs (110 atoms): 170 to 470 s each on 16 vCPUs (AMD EPYC, Intel Xeon).", "levels of the glass in our DFT code, once with HSE06 and twice with dielectric-dependent PBE0, 6 runs (110 atoms): 297 to 519 s each on 16 vCPUs (AMD EPYC)."]}